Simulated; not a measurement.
{"material": "amorphous Zn₄₂Sn₃₇In₂₁ oxide", "nominal_atomic_percent": {"In": 8.48, "O": 59.6, "Sn": 14.95, "Zn": 16.97}, "how_its_cells_were_made": "The learned potential PET-MAD-S 1.6 cooled 6 melts of about 100 atoms (starting temperature 3100 to 3700 K) at 77 to 610 K/ps, with its pressure corrected to DFT's, to 45% of their starting temperature, and then to 300 K in a few ps. VASP, in r²SCAN+rVV10 without spin, then relaxed each glass's atoms and volume at 0 K. Springs kept the hot anions from pairing. So fast a quench leaves more disorder than a real glass has, and the composition may really crystallise or unmix.", "cell": "Number 3 of 6. One cell's values scatter about the glass's.", "atoms_in_the_cell": {"In": 10, "O": 62, "Sn": 15, "Zn": 17}, "structure": {"method": "A learned potential's quench, last relaxed in r²SCAN+rVV10 by our DFT code.", "cubic_cell_side_angstrom": 11.133, "positions_angstrom": {"In": [[9.83, 4.67, 9.42], [4.35, 7.42, 9.87], [8.83, 1.53, 8.46], [5.45, 8.55, 4.69], [2.65, 3.02, 10.34], [5.37, 0.74, 0.49], [5.63, 1.78, 8.42], [1.46, 0.68, 4.97], [5.3, 3.96, 0.77], [7.91, 5.47, 1.47]], "O": [[4.88, 10.93, 8.42], [7.33, 8.42, 5.74], [0.21, 7.71, 1.08], [3.36, 11.02, 4.72], [10.3, 0.21, 9.15], [7.31, 1.1, 7.15], [8.23, 5.75, 8.56], [9.42, 10.74, 6.23], [4.69, 4.66, 6.34], [4.55, 6.68, 4.68], [7.55, 7.28, 0.46], [3.0, 6.95, 8.37], [11.05, 10.65, 4.14], [10.4, 8.11, 4.21], [7.02, 7.88, 3.25], [6.17, 2.97, 4.5], [0.13, 5.59, 8.26], [7.38, 5.46, 5.21], [2.08, 5.58, 6.01], [1.88, 11.03, 6.94], [5.76, 10.61, 5.51], [2.04, 6.32, 2.64], [5.95, 5.06, 2.47], [1.43, 4.8, 10.68], [9.63, 2.69, 10.13], [4.67, 2.36, 10.32], [0.73, 8.25, 6.68], [1.97, 9.69, 9.39], [7.03, 0.92, 9.95], [9.92, 5.62, 0.2], [3.28, 3.59, 1.18], [2.97, 7.8, 0.3], [3.93, 8.73, 6.48], [5.77, 6.84, 8.21], [3.29, 3.81, 4.15], [5.5, 8.9, 10.72], [6.49, 2.27, 1.45], [7.63, 9.34, 8.27], [9.44, 3.37, 7.46], [4.55, 1.25, 2.83], [7.21, 4.33, 10.89], [9.39, 2.64, 4.51], [2.69, 3.75, 8.39], [0.37, 10.44, 0.74], [9.23, 6.04, 2.97], [6.68, 10.49, 1.32], [9.31, 1.15, 1.16], [4.25, 1.78, 6.56], [4.7, 8.88, 2.67], [3.48, 11.02, 0.79], [1.35, 1.46, 10.21], [0.62, 4.24, 2.5], [7.81, 0.53, 3.71], [6.6, 3.6, 8.09], [1.39, 1.42, 3.0], [4.78, 5.41, 10.41], [8.65, 3.58, 2.05], [1.35, 2.65, 5.8], [2.0, 9.32, 2.45], [9.26, 9.19, 1.88], [10.93, 5.01, 5.01], [9.32, 6.93, 6.36]], "Sn": [[7.5, 10.32, 6.55], [5.55, 4.95, 4.48], [7.59, 2.43, 3.22], [3.91, 10.73, 6.68], [2.15, 9.64, 0.23], [2.97, 2.42, 2.68], [3.09, 3.49, 6.49], [11.12, 9.22, 2.59], [0.67, 5.75, 1.1], [6.4, 5.2, 9.22], [8.54, 7.16, 4.46], [1.66, 5.06, 4.1], [0.1, 6.41, 6.49], [6.36, 8.57, 1.44], [10.72, 0.96, 10.99]], "Zn": [[3.22, 7.71, 2.3], [8.06, 2.46, 0.21], [10.63, 3.23, 6.0], [4.15, 6.62, 6.73], [8.4, 10.85, 2.02], [2.22, 8.63, 7.78], [6.43, 10.12, 9.52], [5.21, 1.25, 4.72], [1.94, 5.51, 8.94], [9.54, 0.7, 4.61], [3.56, 10.58, 2.79], [9.97, 4.2, 3.34], [9.45, 7.69, 0.62], [10.64, 9.35, 5.73], [7.71, 7.47, 7.64], [7.9, 4.4, 6.76], [1.07, 0.13, 8.65]]}}, "density": {"method": "The volume that VASP's r²SCAN+rVV10 gave after the learned potential's quench.", "known_error": "It was 4% from the measured density (root mean square) in 45 oxide glasses and dense films.", "g_per_cm3": 6.06}, "thermal_conductivity": {"method": "Calculated by the harmonic theory of Allen and Feldman, in r²SCAN+rVV10 without spin, by our plane-wave PAW DFT code. That relaxed the cell's atoms again at its volume, to 0.003 eV/Å, and found its force constants by perturbation theory, at 500 eV and Γ. They were interpolated to 4×4×4 wavevectors, with the long-ranged forces of the Born charges. A mode's diffusivity sums its couplings to the others by the heat flux, and we gave that sum's delta function a Gaussian's standard deviation of 0.93 meV, which is four spacings of the lower half of the modes. The modes have Bose–Einstein statistics, and the structure is frozen at every temperature. Anharmonicity, the long free paths of sound waves, any electrons' heat and a film's interfaces are left out.", "known_error": "It usually reads low, and it failed its check on films. For about 55 bulk oxide glasses at room temperature, it gave a median 0.8 of the measured value, and 0.65 to 1.1 for eight in ten. About a quarter of those were measured as diffusivities, which we multiplied by our own heat capacities. For 19 oxide and nitride films the median was 0.8 too, but that range was 0.5 to 1.6, and it predicted the changes between one laboratory's films no better than assuming none. In–Zn and In–Ga–Zn oxides read 0.45 to 0.75, and no oxide of Hf or Zr could be checked. Other temperatures are nearly unchecked, and the cold values can be much lower still, as Si₃N₄'s was at 100 K.", "at_300_k_w_per_m_k": 0.744, "along_x_y_and_z_at_300_k_w_per_m_k": [0.747, 0.737, 0.747], "by_temperature_w_per_m_k": {"100 K": 0.435, "150 K": 0.56, "200 K": 0.645, "250 K": 0.703, "300 K": 0.744, "400 K": 0.793, "500 K": 0.819, "600 K": 0.835}}, "dielectric_response": {"method": "Perturbation theory in r²SCAN+rVV10 by our DFT code, on a shifted 2×2×2 mesh, with the ions' part from the harmonic modes at Γ. One soft mode can dominate that part in a cell.", "known_error": "These weren't themselves checked against measurements. In 356 oxide cells both constants were a median 2% above those of a method in VASP, whose static constant erred by about 25% against measured oxides. That one was 1.6 to 1.8 times too high for five of nine films with much La or Zr, and only 0.4 to 0.6 of the four highest measured constants, those of Nb₂O₅, SrTa₂O₆, LaLuO₃ and a bismuth borate.", "electronic_dielectric_constant": 4.23, "static_dielectric_constant": 14.0, "mean_born_charges_e": {"In": 3.26, "O": -2.04, "Sn": 3.83, "Zn": 2.15}}, "notes_on_the_results": {"remarks": ["1 of the 6 melts showed Bragg peaks at first, and ended amorphous only when cooled again, faster."]}, "run_times": ["r²SCAN+rVV10 relaxation, perturbation theory with a field and Allen–Feldman sums in our DFT code (104 atoms): 896 s on 16 vCPUs (AMD EPYC)."]}